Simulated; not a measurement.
{"formula": "Ra2AgCl6", "space_group": "P2_1/c", "property": "electric field gradients and quadrupole couplings", "method": {"name": "r²SCAN+rVV10", "program": "dft", "known_error": "In our tests on 74 crystals, none a known magnet or with a U, 83 quadrupole couplings lay typically 10% from the measured ones, but small ones can be far off, and in four salts with nearly degenerate d orbitals Fe's Mössbauer splittings were mostly 1.6 to 3 times too large."}, "notes": ["The gradients are for atoms at rest. Vzz is the tensor's principal value of largest size. A coupling is the size of eQVzz/h, for the isotope's tabulated quadrupole moment Q (Stone, IAEA, INDC(NDS)-0833, 2021). A site's number counts its element's sites in the structure's order.", "We haven't compared a gradient at Ra with measurement, so the known error doesn't cover it.", "The gradients are those of the magnetic state, whose order, uneven filling of the orbitals or slight distortion can give a site a gradient or an asymmetry that the structure's symmetry forbids. Where it makes a site's atoms differ, the largest is given. An NQR line leaves out the hyperfine field of that order, which would split it.", "The values leave out spin–orbit coupling.", "The remaining notes are on the crystal's structure and ground state.", "Nearly all the compounds of Ra from which the hull is built are copies of like elements' compounds, so a missing competing phase is likelier than usual.", "Without a U, the gap in r²SCAN+rVV10 of a compound with moments on an open d shell can be several times too narrow.", "r²SCAN+rVV10 can choose the wrong magnetic order, or give one to a crystal that really has none."], "caution": "The crystal's structure or ground state is in some doubt; see the notes after the results.", "structure": {"cell": {"a": 6.425, "b": 8.593, "c": 11.495, "beta": 122.59}, "sites": [["Ag", "2a", 0, 0, 0], ["Ra", "4e", 0.2944, 0.114, 0.7345], ["Cl", "4e", 0.2171, 0.6859, 0.0526], ["Cl", "4e", 0.17, 0.0155, 0.2493], ["Cl", "4e", 0.3667, 0.1514, 0.0396]], "relaxed_in": "r²SCAN+rVV10", "starting_structure": "a guess, made by putting other elements into another crystal's structure, with its cell estimated from like compounds, by learned potentials and a fit to DFT's volumes"}, "values": {"sites": {"Ag": {"Vzz_1e21_V_per_m2": -7.65, "asymmetry": 0.04}, "Ra": {"Vzz_1e21_V_per_m2": 9.41, "asymmetry": 0.67}, "Cl1": {"Vzz_1e21_V_per_m2": -3.39, "asymmetry": 0.44, "Vzz_axis": "at 66° to its shortest bond (to Ag)", "isotope": "35Cl", "quadrupole_coupling_size_MHz": 6.7, "highest_NQR_line_MHz": 3.45}, "Cl2": {"Vzz_1e21_V_per_m2": 12.5, "asymmetry": 0.1, "Vzz_axis": "towards a neighbouring Ag", "isotope": "35Cl", "quadrupole_coupling_size_MHz": 24.7, "highest_NQR_line_MHz": 12.4}, "Cl3": {"Vzz_1e21_V_per_m2": 11.4, "asymmetry": 0.16, "Vzz_axis": "towards a neighbouring Ag", "isotope": "35Cl", "quadrupole_coupling_size_MHz": 22.6, "highest_NQR_line_MHz": 11.3}}}, "ground_state": {"method": "r²SCAN+rVV10", "program": "dft", "energy_above_hull_meV_per_atom": 7, "magnetic_order": "ferromagnetic", "kind_of_order_is_decided_in_this_method": false}, "notes_on_the_results": {"notes": ["By Löwdin's projections, Cl1's p orbital along the axis of Vzz holds 1.88 electrons, and the two across it 1.83 each on average; Cl2's p orbital along the axis of Vzz holds 1.69 electrons, and the two across it 1.87 each on average; Cl3's p orbital along the axis of Vzz holds 1.71 electrons, and the two across it 1.86 each on average. These counts move charge from anions to cations, so they compare only between sites with like neighbours, and to about 0.03 electron. In our tests an imbalance of under 0.2 electron followed the gradient poorly.", "The remaining notes are on the crystal's structure and ground state.", "The crystal's relaxation moved far from the starting structure.", "The magnetic order is undecided, since the lowest states are too close to rank with confidence.", "The gap depends on the order: in r²SCAN+rVV10 and on the same k-points, another state, with opposed spins and no net moment, has a gap that is 0.06 eV wider."]}, "run_times": {"this_property": ["r²SCAN+rVV10 single point with electric field gradients (18 atoms, 96 k-points, spin-polarised): 56 s on 16 vCPUs (Intel Xeon).", "r²SCAN+rVV10 single point (18 atoms, 96 k-points, spin-polarised): 2.3 min on 16 vCPUs (Intel Xeon).", "Together these used 51 vCPU-minutes."]}}